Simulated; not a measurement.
{"series": "Oxygen vacancies in amorphous In–Ga–Zn oxide (In:Ga:Zn = 5:1:3)", "what_changes": "the site, named by the metals about the O that was taken out", "about": "These values are gathered from the members' own records, and the series may have further members that aren't given here. A pair of members is compared in the methods that have both. The methods disagree on it if two put it in opposite orders, each by more than any stated margin, and it's otherwise too close to tell if one is within that margin. Signs are counted likewise. A percentage is null where the mean size is within the margin. Agreement between methods doesn't show that they're right.", "quantities": [{"quantity": "the level (+2/0) from the conduction edge, in eV", "methods_and_checks": ["Plane-wave PAW DFT, in periodic amorphous cells of about 72 metal atoms that a learned potential quenched and r²SCAN relaxed. r²SCAN found the structures, and the hybrids are single points there. DD-PBE0 has 1/ε∞ of exact exchange, and HISS is a double range-separated hybrid. \"HSE06, relaxed\" is no single point, but has each structure converged again in HSE06. At each charge DFT relaxed starting structures about the site, and for a full shell that stayed there a learned potential proposed more. The lowest form at the site was taken, which needn't be the lowest in the cell. Where hops were searched, it then settled, step by step, into any lower minimum that it reaches with its electrons kept, either over less than 0.2 eV or, if that minimum is no hop away, by a way no higher than its lowest hop. Values are for the settled form unless they say otherwise. A vacancy lies at that O site of the perfect film which is left over when all O are matched to those by the least movement, so it can move while trapped electrons stay on some of the same metals. An ionised one often settles at another site, and its main level then includes that move. Annealing, which wasn't done, would let an ionised one find lower sites and the glass close up further about it, and so raise its levels. A formation energy has the Fermi level at the conduction edge, counts O from ½O₂ and H from ½H₂ at rest, and has Kumagai and Oba's correction for a charge's images. A level (q/q′) is the Fermi level at which those charges tie. Levels are counted from the same method's conduction edge in the perfect cell, with its atoms at rest, so a negative one is in the gap and a positive one in the band. A site that has no such form, as one that traps nothing, has no value. From each method's conduction edge, 29 levels lay on average 0.57 eV higher in r²SCAN than in the RPA with G₀W₀'s edge, and 0.40 higher in HSE06 (19 and 14% of G₀W₀'s gap). DD-PBE0's and HISS's differed from the RPA's by 2 and 5% of it (root mean squares), though their gaps are 17% wider. In a larger sample r²SCAN's offset from the RPA was about 60% greater in Ga₂O₃ than in In-rich films, and HSE06's 35% (from seven and eight levels), so both probably understate a fall in levels with Ga. Shallow forms may ionise in a larger cell, and are commonest in films with little Ga. We found no measured thermodynamic level or formation energy of this defect in an amorphous film, so those and their trends with composition are unchecked. In crystalline ZnO, each method makes the vacancy deep, with no stable +1 charge, as is observed. Its filled level's depth there was 32% (1.0 eV) less than its absorption peak's energy in HSE06, which misses our bar of 0.8 eV, and 9 to 11% less in DD-PBE0 and HISS. With no bar set, 53 neutral vacancies' filled levels in amorphous InGaZnO₄ were compared with the mean optical depths of states in two sorts of transistor, which were put down to vacancies only by comparison with DFT. On average HSE06's were 17 and 31% too shallow, DD-PBE0's 36 and 13% too deep, and HISS's within 15%. HSE06's gap of amorphous InGaZnO₄ is 21% under measured ones, and DD-PBE0's and HISS's are 8 to 9% over."], "members": [{"member": "cell 1, site 108 (In2GaZn)", "r²SCAN": 0.37, "HSE06": 0.27, "DD-PBE0": -0.04, "HISS": 0.03}, {"member": "cell 1, site 110 (In4)", "note": "It traps nothing in r²SCAN."}, {"member": "cell 1, site 118 (In3Zn)", "note": "Its trapped form is shallow in r²SCAN.", "r²SCAN": 0.25, "HSE06": 0.13, "HISS": -0.08, "HSE06, relaxed": 0.09}, {"member": "cell 1, site 163 (In2Zn)", "r²SCAN": 0.23, "HSE06": -0.02, "DD-PBE0": -0.34, "HISS": -0.42, "HSE06, relaxed": -0.04}, {"member": "cell 2, site 113 (In2GaZn)", "r²SCAN": 0.56, "HSE06": 0.38, "DD-PBE0": 0.05, "HISS": -0.05, "HSE06, relaxed": 0.33}, {"member": "cell 2, site 135 (In4)", "note": "Its trapped form is shallow in r²SCAN.", "r²SCAN": 1.15, "HSE06": 1.05, "DD-PBE0": 0.74, "HISS": 0.92, "HSE06, relaxed": 0.99}, {"member": "cell 2, site 151 (GaZn2)", "r²SCAN": 0.26, "HSE06": 0.12, "HISS": -0.15, "HSE06, relaxed": 0.09}, {"member": "cell 2, site 94 (In3)", "note": "Its defect led to a lower form of the cell. Its trapped form is shallow in r²SCAN.", "r²SCAN": 0.84, "HSE06": 0.72, "DD-PBE0": 0.42, "HISS": 0.52}, {"member": "cell 3, site 105 (GaZn2)", "r²SCAN": 0.34, "HSE06": 0.21, "DD-PBE0": -0.11, "HISS": -0.05, "HSE06, relaxed": 0.17}, {"member": "cell 3, site 114 (In3Zn)", "r²SCAN": 0.8, "HSE06": 0.56, "DD-PBE0": 0.24, "HSE06, relaxed": 0.53}, {"member": "cell 3, site 125 (In4)", "r²SCAN": 0.32, "HSE06": 0.12, "DD-PBE0": -0.2, "HISS": -0.22, "HSE06, relaxed": 0.07}, {"member": "cell 3, site 164 (In3Ga)", "note": "Its trapped form is shallow in r²SCAN.", "r²SCAN": 0.65, "HSE06": 0.44, "DD-PBE0": 0.13, "HISS": 0.12, "HSE06, relaxed": 0.4}, {"member": "cell 4, site 101 (In2GaZn)", "r²SCAN": 0.49, "HSE06": 0.3, "DD-PBE0": -0.02, "HISS": 0.01, "HSE06, relaxed": 0.26}, {"member": "cell 4, site 110 (In3Zn)", "HSE06": 0.22, "DD-PBE0": -0.11, "HISS": -0.23, "HSE06, relaxed": 0.21}, {"member": "cell 4, site 115 (In2Zn2)", "r²SCAN": 0.61, "HSE06": 0.43, "DD-PBE0": 0.12, "HISS": 0.2, "HSE06, relaxed": 0.4}, {"member": "cell 4, site 84 (In2Zn2)", "r²SCAN": 0.75, "HSE06": 0.6, "DD-PBE0": 0.28, "HISS": 0.37, "HSE06, relaxed": 0.55}, {"member": "cell 5, site 160 (In2GaZn)", "r²SCAN": 0.87, "HSE06": 0.54, "DD-PBE0": 0.2, "HISS": -0.03, "HSE06, relaxed": 0.48}, {"member": "cell 5, site 82 (In4)", "r²SCAN": 0.55, "HSE06": 0.4, "DD-PBE0": 0.09, "HISS": 0.14, "HSE06, relaxed": 0.37}, {"member": "cell 5, site 83 (InGaZn)", "r²SCAN": 0.54, "HSE06": 0.35, "DD-PBE0": 0.03, "HISS": 0.0, "HSE06, relaxed": 0.27}, {"member": "cell 5, site 89 (In2Zn2)", "r²SCAN": 0.99, "HSE06": 0.81, "DD-PBE0": 0.49, "HISS": 0.48}, {"member": "cell 6, site 122 (In2Zn2)", "r²SCAN": 0.48, "HSE06": 0.3, "DD-PBE0": -0.02, "HISS": -0.03}, {"member": "cell 6, site 143 (In2Zn2)", "note": "In r²SCAN its lowest trapped form lost its electrons when relaxed further."}, {"member": "cell 6, site 78 (In3Zn)", "note": "Its trapped form is shallow in r²SCAN.", "r²SCAN": 0.95, "HSE06": 0.86, "DD-PBE0": 0.56, "HISS": 0.68, "HSE06, relaxed": 0.82}]}, {"quantity": "the level (+2/0) from the conduction edge once each charge has made the most downhill of its lowest few hops, if any, in eV", "methods_and_checks": ["Plane-wave PAW DFT, in periodic amorphous cells of about 72 metal atoms that a learned potential quenched and r²SCAN relaxed. r²SCAN found the structures, and the hybrids are single points there. DD-PBE0 has 1/ε∞ of exact exchange, and HISS is a double range-separated hybrid. \"HSE06, relaxed\" is no single point, but has each structure converged again in HSE06. At each charge DFT relaxed starting structures about the site, and for a full shell that stayed there a learned potential proposed more. The lowest form at the site was taken, which needn't be the lowest in the cell. Where hops were searched, it then settled, step by step, into any lower minimum that it reaches with its electrons kept, either over less than 0.2 eV or, if that minimum is no hop away, by a way no higher than its lowest hop. Values are for the settled form unless they say otherwise. A vacancy lies at that O site of the perfect film which is left over when all O are matched to those by the least movement, so it can move while trapped electrons stay on some of the same metals. An ionised one often settles at another site, and its main level then includes that move. Annealing, which wasn't done, would let an ionised one find lower sites and the glass close up further about it, and so raise its levels. A formation energy has the Fermi level at the conduction edge, counts O from ½O₂ and H from ½H₂ at rest, and has Kumagai and Oba's correction for a charge's images. A level (q/q′) is the Fermi level at which those charges tie. Levels are counted from the same method's conduction edge in the perfect cell, with its atoms at rest, so a negative one is in the gap and a positive one in the band. A site that has no such form, as one that traps nothing, has no value. From each method's conduction edge, 29 levels lay on average 0.57 eV higher in r²SCAN than in the RPA with G₀W₀'s edge, and 0.40 higher in HSE06 (19 and 14% of G₀W₀'s gap). DD-PBE0's and HISS's differed from the RPA's by 2 and 5% of it (root mean squares), though their gaps are 17% wider. In a larger sample r²SCAN's offset from the RPA was about 60% greater in Ga₂O₃ than in In-rich films, and HSE06's 35% (from seven and eight levels), so both probably understate a fall in levels with Ga. Shallow forms may ionise in a larger cell, and are commonest in films with little Ga. We found no measured thermodynamic level or formation energy of this defect in an amorphous film, so those and their trends with composition are unchecked. In crystalline ZnO, each method makes the vacancy deep, with no stable +1 charge, as is observed. Its filled level's depth there was 32% (1.0 eV) less than its absorption peak's energy in HSE06, which misses our bar of 0.8 eV, and 9 to 11% less in DD-PBE0 and HISS. With no bar set, 53 neutral vacancies' filled levels in amorphous InGaZnO₄ were compared with the mean optical depths of states in two sorts of transistor, which were put down to vacancies only by comparison with DFT. On average HSE06's were 17 and 31% too shallow, DD-PBE0's 36 and 13% too deep, and HISS's within 15%. HSE06's gap of amorphous InGaZnO₄ is 21% under measured ones, and DD-PBE0's and HISS's are 8 to 9% over."], "members": [{"member": "cell 1, site 108 (In2GaZn)", "r²SCAN": 0.7, "HSE06": 0.54, "DD-PBE0": 0.22, "HISS": 0.2, "HSE06, relaxed": 0.49}, {"member": "cell 1, site 118 (In3Zn)", "note": "Its trapped form is shallow in r²SCAN.", "r²SCAN": 0.76, "HSE06": 0.59, "DD-PBE0": 0.27, "HISS": 0.29, "HSE06, relaxed": 0.55}, {"member": "cell 1, site 163 (In2Zn)", "r²SCAN": 0.75, "HSE06": 0.61, "DD-PBE0": 0.29, "HISS": 0.39}, {"member": "cell 2, site 113 (In2GaZn)", "r²SCAN": 0.94, "HSE06": 0.77, "DD-PBE0": 0.45, "HISS": 0.45, "HSE06, relaxed": 0.74}, {"member": "cell 2, site 135 (In4)", "note": "Its trapped form is shallow in r²SCAN.", "r²SCAN": 1.0, "HSE06": 0.93, "DD-PBE0": 0.62, "HISS": 0.74, "HSE06, relaxed": 0.88}, {"member": "cell 2, site 151 (GaZn2)", "r²SCAN": 1.07, "HSE06": 0.9, "DD-PBE0": 0.58, "HISS": 0.52, "HSE06, relaxed": 0.87}, {"member": "cell 2, site 94 (In3)", "note": "Its defect led to a lower form of the cell. Its trapped form is shallow in r²SCAN.", "r²SCAN": 1.06, "HSE06": 0.96, "DD-PBE0": 0.66, "HISS": 0.78}, {"member": "cell 3, site 105 (GaZn2)", "r²SCAN": 1.21, "HSE06": 1.08, "DD-PBE0": 0.76, "HISS": 0.83, "HSE06, relaxed": 1.03}, {"member": "cell 3, site 114 (In3Zn)", "r²SCAN": 0.8, "HSE06": 0.56, "DD-PBE0": 0.24, "HSE06, relaxed": 0.53}, {"member": "cell 3, site 125 (In4)", "r²SCAN": 0.45, "HSE06": 0.27, "DD-PBE0": -0.05, "HISS": -0.05, "HSE06, relaxed": 0.22}, {"member": "cell 3, site 164 (In3Ga)", "note": "Its trapped form is shallow in r²SCAN.", "r²SCAN": 0.73, "HSE06": 0.55, "DD-PBE0": 0.24, "HISS": 0.28, "HSE06, relaxed": 0.5}, {"member": "cell 4, site 101 (In2GaZn)", "r²SCAN": 0.49, "HSE06": 0.3, "DD-PBE0": -0.02, "HISS": 0.01, "HSE06, relaxed": 0.26}, {"member": "cell 4, site 110 (In3Zn)", "r²SCAN": 0.81, "HSE06": 0.62, "DD-PBE0": 0.3, "HISS": 0.33, "HSE06, relaxed": 0.58}, {"member": "cell 4, site 115 (In2Zn2)", "r²SCAN": 1.08, "HSE06": 0.88, "DD-PBE0": 0.56, "HISS": 0.57, "HSE06, relaxed": 0.85}, {"member": "cell 4, site 84 (In2Zn2)", "r²SCAN": 0.72, "HSE06": 0.55, "DD-PBE0": 0.23, "HISS": 0.29}, {"member": "cell 5, site 160 (In2GaZn)", "r²SCAN": 0.81, "HSE06": 0.55, "DD-PBE0": 0.22, "HISS": 0.04, "HSE06, relaxed": 0.55}, {"member": "cell 5, site 82 (In4)", "r²SCAN": 0.37, "HSE06": 0.03, "DD-PBE0": -0.29, "HISS": -0.45}, {"member": "cell 5, site 83 (InGaZn)", "r²SCAN": 0.94, "HSE06": 0.8, "DD-PBE0": 0.48, "HISS": 0.57}, {"member": "cell 5, site 89 (In2Zn2)", "r²SCAN": 0.99, "HSE06": 0.81, "DD-PBE0": 0.49, "HISS": 0.48}, {"member": "cell 6, site 122 (In2Zn2)", "r²SCAN": 0.52, "HSE06": 0.35, "DD-PBE0": 0.03, "HISS": 0.05}, {"member": "cell 6, site 78 (In3Zn)", "note": "Its trapped form is shallow in r²SCAN.", "r²SCAN": 0.95, "HSE06": 0.86, "DD-PBE0": 0.56, "HISS": 0.68, "HSE06, relaxed": 0.82}]}, {"quantity": "the level (+2/0) from the conduction edge with both charges at the chosen site, before any settling elsewhere, in eV", "methods_and_checks": ["Plane-wave PAW DFT, in periodic amorphous cells of about 72 metal atoms that a learned potential quenched and r²SCAN relaxed. r²SCAN found the structures, and the hybrids are single points there. DD-PBE0 has 1/ε∞ of exact exchange, and HISS is a double range-separated hybrid. \"HSE06, relaxed\" is no single point, but has each structure converged again in HSE06. At each charge DFT relaxed starting structures about the site, and for a full shell that stayed there a learned potential proposed more. The lowest form at the site was taken, which needn't be the lowest in the cell. Where hops were searched, it then settled, step by step, into any lower minimum that it reaches with its electrons kept, either over less than 0.2 eV or, if that minimum is no hop away, by a way no higher than its lowest hop. Values are for the settled form unless they say otherwise. A vacancy lies at that O site of the perfect film which is left over when all O are matched to those by the least movement, so it can move while trapped electrons stay on some of the same metals. An ionised one often settles at another site, and its main level then includes that move. Annealing, which wasn't done, would let an ionised one find lower sites and the glass close up further about it, and so raise its levels. A formation energy has the Fermi level at the conduction edge, counts O from ½O₂ and H from ½H₂ at rest, and has Kumagai and Oba's correction for a charge's images. A level (q/q′) is the Fermi level at which those charges tie. Levels are counted from the same method's conduction edge in the perfect cell, with its atoms at rest, so a negative one is in the gap and a positive one in the band. A site that has no such form, as one that traps nothing, has no value. From each method's conduction edge, 29 levels lay on average 0.57 eV higher in r²SCAN than in the RPA with G₀W₀'s edge, and 0.40 higher in HSE06 (19 and 14% of G₀W₀'s gap). DD-PBE0's and HISS's differed from the RPA's by 2 and 5% of it (root mean squares), though their gaps are 17% wider. In a larger sample r²SCAN's offset from the RPA was about 60% greater in Ga₂O₃ than in In-rich films, and HSE06's 35% (from seven and eight levels), so both probably understate a fall in levels with Ga. Shallow forms may ionise in a larger cell, and are commonest in films with little Ga. We found no measured thermodynamic level or formation energy of this defect in an amorphous film, so those and their trends with composition are unchecked. In crystalline ZnO, each method makes the vacancy deep, with no stable +1 charge, as is observed. Its filled level's depth there was 32% (1.0 eV) less than its absorption peak's energy in HSE06, which misses our bar of 0.8 eV, and 9 to 11% less in DD-PBE0 and HISS. With no bar set, 53 neutral vacancies' filled levels in amorphous InGaZnO₄ were compared with the mean optical depths of states in two sorts of transistor, which were put down to vacancies only by comparison with DFT. On average HSE06's were 17 and 31% too shallow, DD-PBE0's 36 and 13% too deep, and HISS's within 15%. HSE06's gap of amorphous InGaZnO₄ is 21% under measured ones, and DD-PBE0's and HISS's are 8 to 9% over."], "members": [{"member": "cell 1, site 108 (In2GaZn)", "r²SCAN": 0.37, "HSE06": 0.27, "DD-PBE0": -0.04, "HISS": 0.03}, {"member": "cell 1, site 118 (In3Zn)", "note": "Its trapped form is shallow in r²SCAN.", "r²SCAN": 0.25, "HSE06": 0.13, "HISS": -0.08, "HSE06, relaxed": 0.09}, {"member": "cell 1, site 163 (In2Zn)", "r²SCAN": 0.23, "HSE06": -0.02, "DD-PBE0": -0.34, "HISS": -0.42, "HSE06, relaxed": -0.04}, {"member": "cell 2, site 135 (In4)", "note": "Its trapped form is shallow in r²SCAN.", "r²SCAN": 0.26, "HSE06": 0.01, "DD-PBE0": -0.3, "HISS": -0.33, "HSE06, relaxed": -0.04}, {"member": "cell 2, site 151 (GaZn2)", "r²SCAN": 0.26, "HSE06": 0.12, "HISS": -0.15, "HSE06, relaxed": 0.09}, {"member": "cell 2, site 94 (In3)", "note": "Its defect led to a lower form of the cell. Its trapped form is shallow in r²SCAN.", "r²SCAN": 0.84, "HSE06": 0.72, "DD-PBE0": 0.42, "HISS": 0.52}, {"member": "cell 3, site 105 (GaZn2)", "r²SCAN": 0.34, "HSE06": 0.21, "DD-PBE0": -0.11, "HISS": -0.05, "HSE06, relaxed": 0.17}, {"member": "cell 3, site 125 (In4)", "r²SCAN": 0.32, "HSE06": 0.12, "DD-PBE0": -0.2, "HISS": -0.22, "HSE06, relaxed": 0.07}, {"member": "cell 3, site 164 (In3Ga)", "note": "Its trapped form is shallow in r²SCAN.", "r²SCAN": 0.65, "HSE06": 0.44, "DD-PBE0": 0.13, "HISS": 0.12, "HSE06, relaxed": 0.4}, {"member": "cell 4, site 101 (In2GaZn)", "r²SCAN": 0.24, "HSE06": 0.01, "DD-PBE0": -0.31, "HISS": -0.34}, {"member": "cell 4, site 110 (In3Zn)", "HSE06": 0.22, "DD-PBE0": -0.11, "HISS": -0.23, "HSE06, relaxed": 0.21}, {"member": "cell 4, site 115 (In2Zn2)", "r²SCAN": 0.61, "HSE06": 0.43, "DD-PBE0": 0.12, "HISS": 0.2, "HSE06, relaxed": 0.4}, {"member": "cell 4, site 84 (In2Zn2)", "r²SCAN": 0.75, "HSE06": 0.6, "DD-PBE0": 0.28, "HISS": 0.37, "HSE06, relaxed": 0.55}, {"member": "cell 5, site 160 (In2GaZn)", "r²SCAN": 0.65, "HSE06": 0.23, "DD-PBE0": -0.1, "HISS": -0.46, "HSE06, relaxed": 0.2}, {"member": "cell 5, site 82 (In4)", "r²SCAN": -0.03, "HSE06": -0.21, "DD-PBE0": -0.53, "HISS": -0.54}, {"member": "cell 5, site 83 (InGaZn)", "r²SCAN": 0.54, "HSE06": 0.35, "DD-PBE0": 0.03, "HISS": 0.0, "HSE06, relaxed": 0.27}, {"member": "cell 5, site 89 (In2Zn2)", "r²SCAN": 0.57, "HSE06": 0.33, "DD-PBE0": 0.01, "HISS": -0.02}, {"member": "cell 6, site 122 (In2Zn2)", "r²SCAN": 0.11, "HSE06": -0.04, "DD-PBE0": -0.36, "HISS": -0.33}, {"member": "cell 6, site 78 (In3Zn)", "note": "Its trapped form is shallow in r²SCAN.", "r²SCAN": 0.38, "HSE06": 0.24, "DD-PBE0": -0.07, "HISS": 0.02, "HSE06, relaxed": 0.2}]}, {"quantity": "the formation energy at charge +2, in eV", "methods_and_checks": ["Plane-wave PAW DFT, in periodic amorphous cells of about 72 metal atoms that a learned potential quenched and r²SCAN relaxed. r²SCAN found the structures, and the hybrids are single points there. DD-PBE0 has 1/ε∞ of exact exchange, and HISS is a double range-separated hybrid. \"HSE06, relaxed\" is no single point, but has each structure converged again in HSE06. At each charge DFT relaxed starting structures about the site, and for a full shell that stayed there a learned potential proposed more. The lowest form at the site was taken, which needn't be the lowest in the cell. Where hops were searched, it then settled, step by step, into any lower minimum that it reaches with its electrons kept, either over less than 0.2 eV or, if that minimum is no hop away, by a way no higher than its lowest hop. Values are for the settled form unless they say otherwise. A vacancy lies at that O site of the perfect film which is left over when all O are matched to those by the least movement, so it can move while trapped electrons stay on some of the same metals. An ionised one often settles at another site, and its main level then includes that move. Annealing, which wasn't done, would let an ionised one find lower sites and the glass close up further about it, and so raise its levels. A formation energy has the Fermi level at the conduction edge, counts O from ½O₂ and H from ½H₂ at rest, and has Kumagai and Oba's correction for a charge's images. A level (q/q′) is the Fermi level at which those charges tie. Levels are counted from the same method's conduction edge in the perfect cell, with its atoms at rest, so a negative one is in the gap and a positive one in the band. A site that has no such form, as one that traps nothing, has no value. From each method's conduction edge, 29 levels lay on average 0.57 eV higher in r²SCAN than in the RPA with G₀W₀'s edge, and 0.40 higher in HSE06 (19 and 14% of G₀W₀'s gap). DD-PBE0's and HISS's differed from the RPA's by 2 and 5% of it (root mean squares), though their gaps are 17% wider. In a larger sample r²SCAN's offset from the RPA was about 60% greater in Ga₂O₃ than in In-rich films, and HSE06's 35% (from seven and eight levels), so both probably understate a fall in levels with Ga. Shallow forms may ionise in a larger cell, and are commonest in films with little Ga. We found no measured thermodynamic level or formation energy of this defect in an amorphous film, so those and their trends with composition are unchecked. In crystalline ZnO, each method makes the vacancy deep, with no stable +1 charge, as is observed. Its filled level's depth there was 32% (1.0 eV) less than its absorption peak's energy in HSE06, which misses our bar of 0.8 eV, and 9 to 11% less in DD-PBE0 and HISS. With no bar set, 53 neutral vacancies' filled levels in amorphous InGaZnO₄ were compared with the mean optical depths of states in two sorts of transistor, which were put down to vacancies only by comparison with DFT. On average HSE06's were 17 and 31% too shallow, DD-PBE0's 36 and 13% too deep, and HISS's within 15%. HSE06's gap of amorphous InGaZnO₄ is 21% under measured ones, and DD-PBE0's and HISS's are 8 to 9% over."], "members": [{"member": "cell 1, site 108 (In2GaZn)", "r²SCAN": 3.64, "HSE06": 3.69, "DD-PBE0": 4.36, "HISS": 4.69}, {"member": "cell 1, site 110 (In4)", "r²SCAN": 1.46, "HSE06": 1.54, "DD-PBE0": 2.2, "HISS": 2.55, "HSE06, relaxed": 1.63}, {"member": "cell 1, site 118 (In3Zn)", "r²SCAN": 3.32, "HSE06": 3.38, "DD-PBE0": 4.04, "HISS": 4.37, "HSE06, relaxed": 3.45}, {"member": "cell 1, site 163 (In2Zn)", "r²SCAN": 2.54, "HSE06": 2.79, "DD-PBE0": 3.46, "HISS": 4.04, "HSE06, relaxed": 2.85}, {"member": "cell 2, site 113 (In2GaZn)", "note": "Its own metals are InGaZn2.", "r²SCAN": 2.48, "HSE06": 2.64, "DD-PBE0": 3.32, "HISS": 3.86, "HSE06, relaxed": 2.72}, {"member": "cell 2, site 135 (In4)", "note": "Its own metals are In3Zn.", "r²SCAN": 1.21, "HSE06": 1.16, "DD-PBE0": 1.83, "HISS": 2.12, "HSE06, relaxed": 1.25}, {"member": "cell 2, site 151 (GaZn2)", "r²SCAN": 3.63, "HSE06": 3.74, "DD-PBE0": 4.39, "HISS": 4.75, "HSE06, relaxed": 3.8}, {"member": "cell 2, site 94 (In3)", "note": "Its defect led to a lower form of the cell.", "r²SCAN": 2.27, "HSE06": 2.35, "DD-PBE0": 3.01, "HISS": 3.32, "HSE06, relaxed": 2.39}, {"member": "cell 3, site 105 (GaZn2)", "r²SCAN": 3.17, "HSE06": 3.29, "DD-PBE0": 3.95, "HISS": 4.3, "HSE06, relaxed": 3.36}, {"member": "cell 3, site 114 (In3Zn)", "note": "Its own metals are In3.", "r²SCAN": 1.72, "HSE06": 1.96, "DD-PBE0": 2.62, "HISS": 3.13, "HSE06, relaxed": 2.02}, {"member": "cell 3, site 125 (In4)", "r²SCAN": 3.01, "HSE06": 3.21, "DD-PBE0": 3.88, "HISS": 4.38, "HSE06, relaxed": 3.3}, {"member": "cell 3, site 164 (In3Ga)", "r²SCAN": 2.3, "HSE06": 2.48, "DD-PBE0": 3.14, "HISS": 3.6, "HSE06, relaxed": 2.56}, {"member": "cell 4, site 101 (In2GaZn)", "note": "Its own metals are In2Zn.", "r²SCAN": 2.23, "HSE06": 2.38, "DD-PBE0": 3.05, "HISS": 3.38, "HSE06, relaxed": 2.43}, {"member": "cell 4, site 110 (In3Zn)", "r²SCAN": 2.51, "HSE06": 2.79, "DD-PBE0": 3.47, "HISS": 4.03, "HSE06, relaxed": 2.81}, {"member": "cell 4, site 115 (In2Zn2)", "r²SCAN": 2.32, "HSE06": 2.47, "DD-PBE0": 3.14, "HISS": 3.43, "HSE06, relaxed": 2.53}, {"member": "cell 4, site 84 (In2Zn2)", "r²SCAN": 2.33, "HSE06": 2.43, "DD-PBE0": 3.09, "HISS": 3.32, "HSE06, relaxed": 2.52}, {"member": "cell 5, site 160 (In2GaZn)", "note": "Its own metals are In2Ga.", "r²SCAN": 2.46, "HSE06": 2.76, "DD-PBE0": 3.44, "HISS": 4.05, "HSE06, relaxed": 2.9}, {"member": "cell 5, site 82 (In4)", "note": "Its own metals are In2Zn2.", "r²SCAN": 2.44, "HSE06": 2.59, "DD-PBE0": 3.26, "HISS": 3.68, "HSE06, relaxed": 2.69}, {"member": "cell 5, site 83 (InGaZn)", "r²SCAN": 2.34, "HSE06": 2.53, "DD-PBE0": 3.2, "HISS": 3.66, "HSE06, relaxed": 2.66}, {"member": "cell 5, site 89 (In2Zn2)", "note": "Its own metals are In3Zn.", "r²SCAN": 1.99, "HSE06": 2.15, "DD-PBE0": 2.82, "HISS": 3.31, "HSE06, relaxed": 2.29}, {"member": "cell 6, site 122 (In2Zn2)", "r²SCAN": 2.42, "HSE06": 2.53, "DD-PBE0": 3.19, "HISS": 3.65, "HSE06, relaxed": 2.59}, {"member": "cell 6, site 130 (In3Zn)", "note": "Its own metals are InZn3.", "r²SCAN": 1.64, "HSE06": 1.67, "DD-PBE0": 2.33, "HISS": 2.62, "HSE06, relaxed": 1.73}, {"member": "cell 6, site 143 (In2Zn2)", "note": "Its defect led to a lower form of the cell.", "r²SCAN": 2.07, "HSE06": 2.2, "DD-PBE0": 2.86, "HISS": 3.25, "HSE06, relaxed": 2.25}, {"member": "cell 6, site 78 (In3Zn)", "note": "Its own metals are In2Zn2.", "r²SCAN": 1.5, "HSE06": 1.55, "DD-PBE0": 2.21, "HISS": 2.53, "HSE06, relaxed": 1.63}], "agreement": {"margin": 0.05, "all methods": {"on_each_member's_sign": {"agree": 24, "disagree": 0}, "on_each_pair's_order": {"agree": 244, "disagree": 4, "too_close_to_tell": 28}}, "HSE06 against r²SCAN": {"on_each_member's_sign": {"agree": 24, "disagree": 0}, "on_each_pair's_order": {"agree": 252, "disagree": 0, "too_close_to_tell": 24}, "mean_difference": 0.137, "mean_absolute_difference_as_percent_of_the_mean_size": 5.9, "mean_absolute_difference_in_changes_between_members_as_percent_of_their_mean_size": 13.2}, "DD-PBE0 against r²SCAN": {"on_each_member's_sign": {"agree": 24, "disagree": 0}, "on_each_pair's_order": {"agree": 251, "disagree": 0, "too_close_to_tell": 25}, "mean_difference": 0.803, "mean_absolute_difference_as_percent_of_the_mean_size": 33.8, "mean_absolute_difference_in_changes_between_members_as_percent_of_their_mean_size": 13.9}, "HISS against r²SCAN": {"on_each_member's_sign": {"agree": 24, "disagree": 0}, "on_each_pair's_order": {"agree": 245, "disagree": 3, "too_close_to_tell": 28}, "mean_difference": 1.21, "mean_absolute_difference_as_percent_of_the_mean_size": 50.9, "mean_absolute_difference_in_changes_between_members_as_percent_of_their_mean_size": 30.1}, "HSE06, relaxed against r²SCAN": {"on_each_member's_sign": {"agree": 23, "disagree": 0}, "on_each_pair's_order": {"agree": 230, "disagree": 1, "too_close_to_tell": 22}, "mean_difference": 0.217, "mean_absolute_difference_as_percent_of_the_mean_size": 9.4, "mean_absolute_difference_in_changes_between_members_as_percent_of_their_mean_size": 15.5}}}, {"quantity": "the formation energy at charge 0, in eV", "methods_and_checks": ["Plane-wave PAW DFT, in periodic amorphous cells of about 72 metal atoms that a learned potential quenched and r²SCAN relaxed. r²SCAN found the structures, and the hybrids are single points there. DD-PBE0 has 1/ε∞ of exact exchange, and HISS is a double range-separated hybrid. \"HSE06, relaxed\" is no single point, but has each structure converged again in HSE06. At each charge DFT relaxed starting structures about the site, and for a full shell that stayed there a learned potential proposed more. The lowest form at the site was taken, which needn't be the lowest in the cell. Where hops were searched, it then settled, step by step, into any lower minimum that it reaches with its electrons kept, either over less than 0.2 eV or, if that minimum is no hop away, by a way no higher than its lowest hop. Values are for the settled form unless they say otherwise. A vacancy lies at that O site of the perfect film which is left over when all O are matched to those by the least movement, so it can move while trapped electrons stay on some of the same metals. An ionised one often settles at another site, and its main level then includes that move. Annealing, which wasn't done, would let an ionised one find lower sites and the glass close up further about it, and so raise its levels. A formation energy has the Fermi level at the conduction edge, counts O from ½O₂ and H from ½H₂ at rest, and has Kumagai and Oba's correction for a charge's images. A level (q/q′) is the Fermi level at which those charges tie. Levels are counted from the same method's conduction edge in the perfect cell, with its atoms at rest, so a negative one is in the gap and a positive one in the band. A site that has no such form, as one that traps nothing, has no value. From each method's conduction edge, 29 levels lay on average 0.57 eV higher in r²SCAN than in the RPA with G₀W₀'s edge, and 0.40 higher in HSE06 (19 and 14% of G₀W₀'s gap). DD-PBE0's and HISS's differed from the RPA's by 2 and 5% of it (root mean squares), though their gaps are 17% wider. In a larger sample r²SCAN's offset from the RPA was about 60% greater in Ga₂O₃ than in In-rich films, and HSE06's 35% (from seven and eight levels), so both probably understate a fall in levels with Ga. Shallow forms may ionise in a larger cell, and are commonest in films with little Ga. We found no measured thermodynamic level or formation energy of this defect in an amorphous film, so those and their trends with composition are unchecked. In crystalline ZnO, each method makes the vacancy deep, with no stable +1 charge, as is observed. Its filled level's depth there was 32% (1.0 eV) less than its absorption peak's energy in HSE06, which misses our bar of 0.8 eV, and 9 to 11% less in DD-PBE0 and HISS. With no bar set, 53 neutral vacancies' filled levels in amorphous InGaZnO₄ were compared with the mean optical depths of states in two sorts of transistor, which were put down to vacancies only by comparison with DFT. On average HSE06's were 17 and 31% too shallow, DD-PBE0's 36 and 13% too deep, and HISS's within 15%. HSE06's gap of amorphous InGaZnO₄ is 21% under measured ones, and DD-PBE0's and HISS's are 8 to 9% over."], "members": [{"member": "cell 1, site 108 (In2GaZn)", "r²SCAN": 4.38, "HSE06": 4.24, "DD-PBE0": 4.27, "HISS": 4.74, "HSE06, relaxed": 4.25}, {"member": "cell 1, site 118 (In3Zn)", "note": "Its trapped form is shallow in r²SCAN.", "r²SCAN": 3.82, "HSE06": 3.64, "DD-PBE0": 3.67, "HISS": 4.2, "HSE06, relaxed": 3.64}, {"member": "cell 1, site 163 (In2Zn)", "r²SCAN": 2.99, "HSE06": 2.75, "DD-PBE0": 2.78, "HISS": 3.2, "HSE06, relaxed": 2.77}, {"member": "cell 2, site 113 (In2GaZn)", "r²SCAN": 3.61, "HSE06": 3.41, "DD-PBE0": 3.43, "HISS": 3.75, "HSE06, relaxed": 3.39}, {"member": "cell 2, site 135 (In4)", "note": "Its trapped form is shallow in r²SCAN.", "r²SCAN": 3.51, "HSE06": 3.26, "DD-PBE0": 3.31, "HISS": 3.96, "HSE06, relaxed": 3.24}, {"member": "cell 2, site 151 (GaZn2)", "r²SCAN": 4.15, "HSE06": 3.99, "DD-PBE0": 4.01, "HISS": 4.45, "HSE06, relaxed": 3.98}, {"member": "cell 2, site 94 (In3)", "note": "Its defect led to a lower form of the cell. Its trapped form is shallow in r²SCAN.", "r²SCAN": 3.96, "HSE06": 3.79, "DD-PBE0": 3.85, "HISS": 4.36}, {"member": "cell 3, site 105 (GaZn2)", "r²SCAN": 3.85, "HSE06": 3.7, "DD-PBE0": 3.73, "HISS": 4.19, "HSE06, relaxed": 3.7}, {"member": "cell 3, site 114 (In3Zn)", "r²SCAN": 3.31, "HSE06": 3.08, "DD-PBE0": 3.11, "HISS": 3.48, "HSE06, relaxed": 3.08}, {"member": "cell 3, site 125 (In4)", "r²SCAN": 3.65, "HSE06": 3.45, "DD-PBE0": 3.48, "HISS": 3.94, "HSE06, relaxed": 3.45}, {"member": "cell 3, site 164 (In3Ga)", "note": "Its trapped form is shallow in r²SCAN.", "r²SCAN": 3.6, "HSE06": 3.36, "DD-PBE0": 3.39, "HISS": 3.84, "HSE06, relaxed": 3.36}, {"member": "cell 4, site 101 (In2GaZn)", "r²SCAN": 3.21, "HSE06": 2.97, "DD-PBE0": 3.0, "HISS": 3.4, "HSE06, relaxed": 2.95}, {"member": "cell 4, site 110 (In3Zn)", "r²SCAN": 3.52, "HSE06": 3.23, "DD-PBE0": 3.25, "HISS": 3.57, "HSE06, relaxed": 3.22}, {"member": "cell 4, site 115 (In2Zn2)", "r²SCAN": 3.54, "HSE06": 3.34, "DD-PBE0": 3.37, "HISS": 3.82, "HSE06, relaxed": 3.33}, {"member": "cell 4, site 84 (In2Zn2)", "r²SCAN": 3.84, "HSE06": 3.63, "DD-PBE0": 3.65, "HISS": 4.05, "HSE06, relaxed": 3.62}, {"member": "cell 5, site 160 (In2GaZn)", "r²SCAN": 4.2, "HSE06": 3.83, "DD-PBE0": 3.85, "HISS": 3.99, "HSE06, relaxed": 3.85}, {"member": "cell 5, site 82 (In4)", "r²SCAN": 3.55, "HSE06": 3.4, "DD-PBE0": 3.43, "HISS": 3.97, "HSE06, relaxed": 3.43}, {"member": "cell 5, site 83 (InGaZn)", "r²SCAN": 3.41, "HSE06": 3.23, "DD-PBE0": 3.25, "HISS": 3.66, "HSE06, relaxed": 3.2}, {"member": "cell 5, site 89 (In2Zn2)", "r²SCAN": 3.96, "HSE06": 3.77, "DD-PBE0": 3.8, "HISS": 4.27}, {"member": "cell 6, site 122 (In2Zn2)", "r²SCAN": 3.38, "HSE06": 3.13, "DD-PBE0": 3.16, "HISS": 3.59}, {"member": "cell 6, site 78 (In3Zn)", "note": "Its trapped form is shallow in r²SCAN.", "r²SCAN": 3.4, "HSE06": 3.27, "DD-PBE0": 3.32, "HISS": 3.9, "HSE06, relaxed": 3.26}], "agreement": {"margin": 0.05, "all methods": {"on_each_member's_sign": {"agree": 21, "disagree": 0}, "on_each_pair's_order": {"agree": 167, "disagree": 15, "too_close_to_tell": 28}}, "HSE06 against r²SCAN": {"on_each_member's_sign": {"agree": 21, "disagree": 0}, "on_each_pair's_order": {"agree": 183, "disagree": 0, "too_close_to_tell": 27}, "mean_difference": -0.208, "mean_absolute_difference_as_percent_of_the_mean_size": 5.7, "mean_absolute_difference_in_changes_between_members_as_percent_of_their_mean_size": 15.6}, "DD-PBE0 against r²SCAN": {"on_each_member's_sign": {"agree": 21, "disagree": 0}, "on_each_pair's_order": {"agree": 182, "disagree": 1, "too_close_to_tell": 27}, "mean_difference": -0.178, "mean_absolute_difference_as_percent_of_the_mean_size": 4.9, "mean_absolute_difference_in_changes_between_members_as_percent_of_their_mean_size": 16.6}, "HISS against r²SCAN": {"on_each_member's_sign": {"agree": 21, "disagree": 0}, "on_each_pair's_order": {"agree": 170, "disagree": 14, "too_close_to_tell": 26}, "mean_difference": 0.261, "mean_absolute_difference_as_percent_of_the_mean_size": 7.7, "mean_absolute_difference_in_changes_between_members_as_percent_of_their_mean_size": 41.8}, "HSE06, relaxed against r²SCAN": {"on_each_member's_sign": {"agree": 18, "disagree": 0}, "on_each_pair's_order": {"agree": 131, "disagree": 0, "too_close_to_tell": 22}, "mean_difference": -0.212, "mean_absolute_difference_as_percent_of_the_mean_size": 5.8, "mean_absolute_difference_in_changes_between_members_as_percent_of_their_mean_size": 17.1}}}, {"quantity": "the barrier of the lowest hop found at charge 0 (the vacancy moves), in eV", "methods_and_checks": ["Plane-wave PAW DFT, in periodic amorphous cells of about 72 metal atoms that a learned potential quenched and r²SCAN relaxed. r²SCAN found the structures, and the hybrids are single points there. DD-PBE0 has 1/ε∞ of exact exchange, and HISS is a double range-separated hybrid. \"HSE06, relaxed\" is no single point, but has each structure converged again in HSE06. At each charge DFT relaxed starting structures about the site, and for a full shell that stayed there a learned potential proposed more. The lowest form at the site was taken, which needn't be the lowest in the cell. Where hops were searched, it then settled, step by step, into any lower minimum that it reaches with its electrons kept, either over less than 0.2 eV or, if that minimum is no hop away, by a way no higher than its lowest hop. Values are for the settled form unless they say otherwise. A vacancy lies at that O site of the perfect film which is left over when all O are matched to those by the least movement, so it can move while trapped electrons stay on some of the same metals. An ionised one often settles at another site, and its main level then includes that move. Annealing, which wasn't done, would let an ionised one find lower sites and the glass close up further about it, and so raise its levels. A hop moves an O or H by over 1.5 Å to another site, or changes what an H is bonded to. It keeps any trapped electrons at every minimum and saddle on its way, and in r²SCAN has a barrier back of at least 0.15 eV. Its barrier is r²SCAN's highest saddle over the start, with no zero-point energy or correction for images. Where it has several, those within 0.1 eV of that one were tested too, and some lower ones, as where its prefactor is large. Its rate adds the waiting time over any of them that lengthens the wait by a quarter or more in some method. An untested one may still be the slowest. A rate is along that one way, and counts no time in any minimum but the start. A hop's end may fall further. A single hop may be undone, so these aren't the activation energies of diffusion. A hop is a site's lowest of its sort in r²SCAN, even where the defect would sooner ionise. A site has no value where none of that sort was converged, and may have none where its search suggests a lower one, so those that have one needn't be typical. Nor has it one in a method in which the hop is shallow, with a filled level at its start or a counted saddle over the conduction edge or within 0.3 eV of it. Against the RPA at the same structures, 36 barriers of defects with H were on average 12% lower in r²SCAN, and 7 to 8% in HSE06 and DD-PBE0, while HISS's scattered by 12%. For 24 of bare vacancies, the root mean square difference was 5% in HSE06 and DD-PBE0, 10% in r²SCAN and 14% in HISS. Converged again in cells eight times as large, in r²SCAN at the lower cutoff, 61 barriers moved by 0.10 eV (root mean square; 12% of their mean), and most where the defect rearranges the film widely. Nine more had saddles whose filled level lay over r²SCAN's conduction edge or within 0.3 eV of it, and at least four of those ionised. Even with their electrons kept at the defect, the nine fell by 25% on average (17% in HSE06 at those structures), and two by over 75%. We found no measured barrier or rate that is known to be this defect's, so these values are unchecked. Models of films' anneals and transistors' drift that were built on like calculations have missed their tests against measurements."], "members": [{"member": "cell 1, site 108 (In2GaZn)", "note": "In r²SCAN it would probably ionise first.", "DD-PBE0": 2.16}, {"member": "cell 1, site 118 (In3Zn)", "note": "In r²SCAN it would probably ionise first.", "DD-PBE0": 1.77}, {"member": "cell 1, site 163 (In2Zn)", "note": "In r²SCAN it would probably ionise first.", "DD-PBE0": 1.73}, {"member": "cell 2, site 113 (In2GaZn)", "note": "In r²SCAN it would probably ionise first.", "DD-PBE0": 1.62}, {"member": "cell 2, site 135 (In4)", "note": "In r²SCAN it would probably ionise first.", "HSE06": 2.05, "DD-PBE0": 2.04, "HISS": 1.97, "HSE06, relaxed": 2.06}, {"member": "cell 2, site 151 (GaZn2)", "note": "In r²SCAN it would probably ionise first.", "DD-PBE0": 1.63}, {"member": "cell 3, site 114 (In3Zn)", "note": "In r²SCAN it would probably ionise first.", "HSE06": 2.37, "DD-PBE0": 2.43, "HISS": 2.78, "HSE06, relaxed": 2.35}, {"member": "cell 3, site 125 (In4)", "note": "In r²SCAN it would probably ionise first.", "DD-PBE0": 1.82, "HSE06, relaxed": 1.73}, {"member": "cell 4, site 101 (In2GaZn)", "note": "In r²SCAN it would probably ionise first.", "DD-PBE0": 2.28}, {"member": "cell 4, site 110 (In3Zn)", "note": "In r²SCAN it would probably ionise first.", "DD-PBE0": 2.31}, {"member": "cell 4, site 84 (In2Zn2)", "note": "In r²SCAN it would probably ionise first.", "DD-PBE0": 1.38, "HISS": 1.6, "HSE06, relaxed": 1.26}, {"member": "cell 5, site 160 (In2GaZn)", "r²SCAN": 0.46, "HSE06": 0.7, "DD-PBE0": 0.71, "HISS": 1.12}, {"member": "cell 5, site 82 (In4)", "note": "In r²SCAN it would probably ionise first.", "HSE06": 2.04, "DD-PBE0": 2.07, "HISS": 2.22}, {"member": "cell 5, site 89 (In2Zn2)", "note": "In r²SCAN it would probably ionise first.", "HSE06": 1.79, "DD-PBE0": 1.84, "HISS": 2.03}, {"member": "cell 6, site 78 (In3Zn)", "note": "In r²SCAN it would probably ionise first.", "DD-PBE0": 1.18, "HISS": 1.29}], "agreement": {"margin": 0.05, "all methods": {"on_each_member's_sign": {"agree": 8, "disagree": 0}, "on_each_pair's_order": {"agree": 22, "disagree": 1, "too_close_to_tell": 1}}, "HISS against DD-PBE0": {"on_each_member's_sign": {"agree": 7, "disagree": 0}, "on_each_pair's_order": {"agree": 19, "disagree": 1, "too_close_to_tell": 1}, "mean_difference": 0.194, "mean_absolute_difference_as_percent_of_the_mean_size": 12.9, "mean_absolute_difference_in_changes_between_members_as_percent_of_their_mean_size": 26.2}, "HSE06 against DD-PBE0": {"on_each_member's_sign": {"agree": 5, "disagree": 0}, "on_each_pair's_order": {"agree": 9, "disagree": 0, "too_close_to_tell": 1}, "mean_difference": -0.028, "mean_absolute_difference_as_percent_of_the_mean_size": 1.8, "mean_absolute_difference_in_changes_between_members_as_percent_of_their_mean_size": 4.9}, "HSE06, relaxed against DD-PBE0": {"on_each_member's_sign": {"agree": 4, "disagree": 0}, "on_each_pair's_order": {"agree": 6, "disagree": 0}, "mean_difference": -0.0675, "mean_absolute_difference_as_percent_of_the_mean_size": 4.0, "mean_absolute_difference_in_changes_between_members_as_percent_of_their_mean_size": 12.8}}}, {"quantity": "the barrier of the lowest hop found at charge +2 (the vacancy moves), in eV", "methods_and_checks": ["Plane-wave PAW DFT, in periodic amorphous cells of about 72 metal atoms that a learned potential quenched and r²SCAN relaxed. r²SCAN found the structures, and the hybrids are single points there. DD-PBE0 has 1/ε∞ of exact exchange, and HISS is a double range-separated hybrid. \"HSE06, relaxed\" is no single point, but has each structure converged again in HSE06. At each charge DFT relaxed starting structures about the site, and for a full shell that stayed there a learned potential proposed more. The lowest form at the site was taken, which needn't be the lowest in the cell. Where hops were searched, it then settled, step by step, into any lower minimum that it reaches with its electrons kept, either over less than 0.2 eV or, if that minimum is no hop away, by a way no higher than its lowest hop. Values are for the settled form unless they say otherwise. A vacancy lies at that O site of the perfect film which is left over when all O are matched to those by the least movement, so it can move while trapped electrons stay on some of the same metals. An ionised one often settles at another site, and its main level then includes that move. Annealing, which wasn't done, would let an ionised one find lower sites and the glass close up further about it, and so raise its levels. A hop moves an O or H by over 1.5 Å to another site, or changes what an H is bonded to. It keeps any trapped electrons at every minimum and saddle on its way, and in r²SCAN has a barrier back of at least 0.15 eV. Its barrier is r²SCAN's highest saddle over the start, with no zero-point energy or correction for images. Where it has several, those within 0.1 eV of that one were tested too, and some lower ones, as where its prefactor is large. Its rate adds the waiting time over any of them that lengthens the wait by a quarter or more in some method. An untested one may still be the slowest. A rate is along that one way, and counts no time in any minimum but the start. A hop's end may fall further. A single hop may be undone, so these aren't the activation energies of diffusion. A hop is a site's lowest of its sort in r²SCAN, even where the defect would sooner ionise. A site has no value where none of that sort was converged, and may have none where its search suggests a lower one, so those that have one needn't be typical. Nor has it one in a method in which the hop is shallow, with a filled level at its start or a counted saddle over the conduction edge or within 0.3 eV of it. Against the RPA at the same structures, 36 barriers of defects with H were on average 12% lower in r²SCAN, and 7 to 8% in HSE06 and DD-PBE0, while HISS's scattered by 12%. For 24 of bare vacancies, the root mean square difference was 5% in HSE06 and DD-PBE0, 10% in r²SCAN and 14% in HISS. Converged again in cells eight times as large, in r²SCAN at the lower cutoff, 61 barriers moved by 0.10 eV (root mean square; 12% of their mean), and most where the defect rearranges the film widely. Nine more had saddles whose filled level lay over r²SCAN's conduction edge or within 0.3 eV of it, and at least four of those ionised. Even with their electrons kept at the defect, the nine fell by 25% on average (17% in HSE06 at those structures), and two by over 75%. We found no measured barrier or rate that is known to be this defect's, so these values are unchecked. Models of films' anneals and transistors' drift that were built on like calculations have missed their tests against measurements."], "members": [{"member": "cell 1, site 110 (In4)", "r²SCAN": 0.96, "HSE06": 0.91, "DD-PBE0": 0.91, "HISS": 0.86, "HSE06, relaxed": 0.88}, {"member": "cell 1, site 118 (In3Zn)", "r²SCAN": 0.3, "HSE06": 0.32, "DD-PBE0": 0.32, "HISS": 0.34, "HSE06, relaxed": 0.32}, {"member": "cell 1, site 163 (In2Zn)", "r²SCAN": 0.7, "HSE06": 0.71, "DD-PBE0": 0.71, "HISS": 0.73, "HSE06, relaxed": 0.71}, {"member": "cell 2, site 113 (In2GaZn)", "note": "Its own metals are InGaZn2.", "r²SCAN": 0.47, "HSE06": 0.47, "DD-PBE0": 0.46, "HISS": 0.36, "HSE06, relaxed": 0.46}, {"member": "cell 2, site 135 (In4)", "note": "Its own metals are In3Zn.", "r²SCAN": 0.73, "HSE06": 0.77, "DD-PBE0": 0.77, "HISS": 0.84, "HSE06, relaxed": 0.79}, {"member": "cell 2, site 151 (GaZn2)", "r²SCAN": 1.37, "HSE06": 1.57, "DD-PBE0": 1.59, "HISS": 1.93, "HSE06, relaxed": 1.58}, {"member": "cell 2, site 94 (In3)", "note": "Its defect led to a lower form of the cell.", "r²SCAN": 0.43, "HSE06": 0.48, "DD-PBE0": 0.48, "HSE06, relaxed": 0.5}, {"member": "cell 3, site 105 (GaZn2)", "r²SCAN": 0.46, "HSE06": 0.48, "DD-PBE0": 0.49, "HISS": 0.56, "HSE06, relaxed": 0.5}, {"member": "cell 3, site 114 (In3Zn)", "note": "Its own metals are In3.", "r²SCAN": 0.59, "HSE06": 0.6, "DD-PBE0": 0.6, "HISS": 0.6, "HSE06, relaxed": 0.62}, {"member": "cell 3, site 125 (In4)", "r²SCAN": 0.62, "HSE06": 0.6, "DD-PBE0": 0.6, "HISS": 0.6, "HSE06, relaxed": 0.59}, {"member": "cell 3, site 164 (In3Ga)", "r²SCAN": 0.56, "HISS": 0.5, "HSE06, relaxed": 0.5}, {"member": "cell 4, site 101 (In2GaZn)", "note": "Its own metals are In2Zn.", "r²SCAN": 0.75, "HSE06": 0.76, "DD-PBE0": 0.76, "HISS": 0.8, "HSE06, relaxed": 0.75}, {"member": "cell 4, site 110 (In3Zn)", "r²SCAN": 1.1, "HSE06": 1.12, "DD-PBE0": 1.12, "HISS": 1.1, "HSE06, relaxed": 1.14}, {"member": "cell 4, site 115 (In2Zn2)", "r²SCAN": 0.37, "HSE06": 0.39, "DD-PBE0": 0.39, "HSE06, relaxed": 0.4}, {"member": "cell 4, site 84 (In2Zn2)", "r²SCAN": 1.35, "HSE06": 1.48, "DD-PBE0": 1.49, "HISS": 1.64, "HSE06, relaxed": 1.47}, {"member": "cell 5, site 82 (In4)", "note": "Its own metals are In2Zn2.", "r²SCAN": 0.32, "HSE06": 0.39, "DD-PBE0": 0.4, "HISS": 0.52, "HSE06, relaxed": 0.39}, {"member": "cell 5, site 83 (InGaZn)", "r²SCAN": 0.29, "HISS": 0.02, "HSE06, relaxed": 0.2}, {"member": "cell 5, site 89 (In2Zn2)", "note": "Its own metals are In3Zn.", "r²SCAN": 0.76, "HSE06": 0.69, "DD-PBE0": 0.68, "HISS": 0.57, "HSE06, relaxed": 0.67}, {"member": "cell 6, site 122 (In2Zn2)", "r²SCAN": 0.6, "HSE06": 0.62, "DD-PBE0": 0.61, "HISS": 0.57, "HSE06, relaxed": 0.64}, {"member": "cell 6, site 130 (In3Zn)", "note": "Its own metals are InZn3.", "r²SCAN": 0.67, "HSE06": 0.82, "DD-PBE0": 0.83, "HISS": 0.99, "HSE06, relaxed": 0.83}, {"member": "cell 6, site 143 (In2Zn2)", "note": "Its defect led to a lower form of the cell.", "r²SCAN": 0.81, "HSE06": 0.78, "DD-PBE0": 0.78, "HISS": 0.77, "HSE06, relaxed": 0.78}, {"member": "cell 6, site 78 (In3Zn)", "note": "Its own metals are In2Zn2.", "r²SCAN": 0.46, "HSE06": 0.56, "DD-PBE0": 0.57, "HISS": 0.74}]}]}